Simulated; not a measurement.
{"formula": "CoNi2Ir", "space_group": "Cm", "property": "relaxed structure and formation energy", "method": {"name": "r²SCAN", "program": "dft", "known_error": "On magnetic metals in our tests, it missed measured formation enthalpies by 0.08 eV per atom and volumes by 2% on average. Its competing phases and elements may have used any of our builds. Put on one zero, their energies agreed within 0.13 meV per atom in nine of ten, but about one magnetic run in fifty ended in another state."}, "notes": ["A learned potential took the relaxation's first steps, and DFT finished it. No distortion of lower symmetry was looked for, except any that an order of spins or orbitals brings, so the crystal may be unstable against one.", "The values with spin–orbit coupling rest on a further run, with no atom moved and the spins started along c. All the others leave it out.", "The hull is built from a list of measured and predicted phases of these elements, in the same method. Most of those were relaxed by a learned potential and then loosely by DFT, which in a few left the potential's cell as it was.", "In our tests the cohesive energies of 22 transition metals missed by 0.4 eV per atom on average, and a compound carries its elements' errors in proportion.", "The states at the Fermi level are averaged over about 0.1 eV.", "A label such as Ni1 counts that element's sites, in the structure's order.", "The formation energy is relative to ferromagnetic fcc Co (lower in r²SCAN than its usual form), ferromagnetic fcc Ni and fcc Ir.", "Our list of phases has no other structure of this formula, so none was compared.", "r²SCAN puts the magnetic metals Cr, Fe and Co too low in energy beside many of their compounds, so one that has been made can seem unstable, most of all where that element is among its competing phases. In our tests, the formation energies of CoSb, Co₂P, Zr₂Co, HfCo₂, FeGe, FeSi and Cr₃Si lay about 0.1 to 0.2 eV per atom above measured ones, but those of Pt's alloys with Cr or Fe (CrPt₃, FePt, FePt₃ and Fe₃Pt) lay about as far below.", "r²SCAN can give a metal moments that are too large, or that the real one lacks, and can choose the wrong order."], "structure": {"cell": {"a": 8.398, "b": 2.576, "c": 4.405, "beta": 100.02}, "sites": [["Co", "2a", 0, 0, 0], ["Ni", "2a", 0.2524, 0, 0.7568], ["Ni", "2a", 0.5013, 0, 0.517], ["Ir", "2a", 0.7507, 0, 0.2577]], "relaxed_in": "r²SCAN", "before_relaxation": {"source": "a calculated one from the Alexandria database", "space_group": "Cm", "cell": {"a": 8.511, "b": 2.591, "c": 4.425, "beta": 100.32}, "sites": [["Co", "2a", 0, 0, 0], ["Ni", "2a", 0.2516, 0, 0.7504], ["Ni", "2a", 0.5005, 0, 0.5093], ["Ir", "2a", 0.7498, 0, 0.2492]]}}, "values": {"formation_energy_eV_per_atom": 0.026, "energy_above_hull_meV_per_atom": 48, "cohesive_energy_eV_per_atom": 5.26, "band_gap_eV": 0.0, "states_at_fermi_level_per_eV_per_atom": 1.07, "unenhanced_sommerfeld_coefficient_mJ_per_K2_per_mol_of_atoms": 2.51, "density_g_per_cm3": 13.04, "volume_Å3_per_atom": 11.73, "magnetic_order": "ferromagnetic", "kind_of_order_is_decided_in_this_method": true, "net_moment_μB_per_formula_unit": 3.96, "formation_energy_with_spin_orbit_eV_per_atom": 0.017, "band_gap_with_spin_orbit_eV": 0.0, "states_at_fermi_level_with_spin_orbit_per_eV_per_atom": 1.07, "dimensions_of_bonding": 3, "is_polar": true, "nearest_neighbours_Å": {"Co–Ni": 2.49, "Ni–Ni": 2.5, "Ni–Ir": 2.55}, "neighbours": {"Co": "7 Ni at 2.49 to 2.61 Å, 3 Ir (1 at 2.55 and 2 at 2.56 Å) and 2 Co at 2.58 Å [cuboctahedron]", "Ni1": "5 Ni (1 at 2.50, 2 at 2.54 and 2 at 2.58 Å), 3 Co (2 at 2.52 and 1 at 2.54 Å) and 4 Ir (2 at 2.55 and 2 at 2.56 Å) [cuboctahedron]", "Ni2": "4 Co (2 at 2.49 and 2 at 2.61 Å), 5 Ni (1 at 2.50, 2 at 2.54 and 2 at 2.58 Å) and 3 Ir (1 at 2.55 and 2 at 2.56 Å) [cuboctahedron]", "Ir": "7 Ni (3 at 2.55 and 4 at 2.56 Å), 3 Co (1 at 2.55 and 2 at 2.56 Å) and 2 Ir at 2.58 Å [cuboctahedron]"}, "lowest_mixture_of_other_formulas": [{"formula": "CoNi", "space_group": "Pmma", "share_of_atoms": 0.5, "formation_energy_eV_per_atom": -0.024, "structure_is_from": "our own calculations"}, {"formula": "NiIr", "space_group": "I4_1/amd", "share_of_atoms": 0.5, "formation_energy_eV_per_atom": -0.021, "structure_is_from": "Alexandria"}], "energy_above_that_mixture_meV_per_atom": 48}, "run_times": {"relaxation_and_ground_state": ["The learned potential PET-OMat, first guess at the structure, which DFT may not use (4 atoms): 12 s on 4 vCPUs (AMD EPYC).", "r²SCAN single point, 6 runs (4 atoms): from 16 s (216 k-points, spin-polarised) to 40 s (972 k-points, spin-polarised, light settings) on 4 vCPUs (Intel Xeon), summing to 3.0 min.", "r²SCAN single point, 10 runs (8 atoms, spin-polarised): from 13 s to 58 s (both of those: 486 k-points, light settings) on 16 vCPUs (Intel Xeon), summing to 5.3 min.", "r²SCAN relaxation, 4 runs (spin-polarised): from 18 s (4 atoms, 900 k-points, 5 steps) to 2.7 min (4 atoms, 5,184 k-points, 6 steps) on 16 vCPUs (Intel Xeon), summing to 4.5 min.", "r²SCAN single point with band energies, 2 runs (4 atoms, 5,184 k-points, bands at 676 k-points, spin-polarised): 70 to 75 s each on 16 vCPUs (Intel Xeon).", "r²SCAN single point with density of states (4 atoms, 3,430 k-points, spin-polarised): 41 s on 16 vCPUs (Intel Xeon).", "r²SCAN+SOC single point with density of states (4 atoms, 3,430 k-points): 3.8 min on 16 vCPUs (Intel Xeon).", "Together these used 4.7 vCPU-hours."]}}